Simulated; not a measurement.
{"material": "amorphous SiO₂/largely crystalline HfO₂ with an oxide layer of 50% Al and 50% Ta, at 10.9×10¹⁴ cations/cm²", "family": "thinner and thicker dipole layers between amorphous silica and largely crystalline hafnia", "design": {"dopant": "Ta", "codopant": "Al", "share": 50, "cations": 12}, "added_cations_1e14_per_cm2": {"Al": 5.44, "Ta": 5.44}, "method": "Learned potentials made this structure. NEP89 quenched the two films, and PET-MAD relaxed them, and then, with every mass set to 25 u, melted the middle of the stack at 5000 K, held it at 3200 K for 4.5 ps, cooled it to 1400 K in 9 ps and then to 100 K, and relaxed it. r²SCAN at 500 eV (PAW, Γ point, dipole correction) then relaxed it for up to 12 steps, towards 0.12 eV/Å. Atoms tagged 0 stayed where the potentials put them, and those tagged 2 moved as one body. The undoped stacks' and crystalline oxides' values were calculated beforehand in the DFT code, with the same PAW files. A threshold shift is the vacuum step of a blank, which is the same stack with a layer of HfO₂, less this stack's. The blank's layer has as many cations as this one. What HSE06 adds to the blank is taken from a blank with eight. No cell was tested for whether bonds still join the silica to the hafnia.", "check_against_measurements": "At this dose the method failed its check. With La, Al and Y, mean shifts from the blank were 0.37 V off, where predicting no shift gives 0.29, though the three came out in the measured order. From the stack with no layer, which wasn't the check's zero, they were 0.20 V off. The measured values were interpolated or scaled from other doses, and the other elements and quantities are unchecked at this one. Measured with Al alone, in other stacks: +40 mV for each 10¹⁴/cm² (Suarez-Segovia et al., IEEE Electron Device Letters), and +0.12 V for 0.56 nm of its oxide (Zheng et al., IEEE Transactions on Electron Devices, 2022). Measured with Ta alone, in other stacks: about +0.1 V from a cap of unknown dose (Sato et al., VLSI Symposium 2008).", "limits": "There is no silicon channel, gate metal or fixed charge, and the layer was put at the interface by hand. The potentials have no explicit long-range electrostatics. PET-MAD's energies favour large dipoles more than r²SCAN's do, so it probably exaggerates differences between layers. The slab's free faces can set its gap. The melt's height is fixed by an assumed volume for each oxide, which the added thickness mostly repeats.", "note": "This is one small glass. Its step scatters from glass to glass by 0.6 to 1.2 V, depending on the layer, so only the mean of many is a prediction. A state's shares are as the DFT code divides it among the atoms, and another division would give other shares.", "zero_of_the_shifts": "The blank only adds HfO₂ to HfO₂, which should shift nothing, yet its vacuum step lies 0.41 ± 0.05 V from that of the stack with no layer, for an unknown cause. So the zero of these shifts is unsure by about that much, and those from the blank were mostly more negative than the measured ones.", "threshold_shift_of_all_cells_V": {"mean": 0.024, "standard_error": 0.073, "cells": 128, "mean_from_the_stack_with_no_layer": 0.434}, "r2SCAN": {"vacuum_step_hafnia_less_silica_eV": -2.563, "slab_gap_eV": 4.137, "highest_filled_state_shares": {"O": 0.95, "Si": 0.02, "Hf": 0.01, "Ta": 0.01, "Al": 0.01}, "lowest_empty_state_shares": {"O": 0.4, "Si": 0.0, "Hf": 0.59, "Ta": 0.01, "Al": 0.0}, "threshold_shift_V": 0.241, "largest_force_left_eV_per_angstrom": 0.334, "dopants": {"Al": {"effective_coordination_number": 4.44, "oxygen_bond_angstrom": 1.811, "share_of_its_oxygens_on_Si": 0.39, "share_of_its_oxygens_on_Hf": 0.22}, "Ta": {"effective_coordination_number": 5.07, "oxygen_bond_angstrom": 1.94, "share_of_its_oxygens_on_Si": 0.17, "share_of_its_oxygens_on_Hf": 0.45}}, "Si_O_Si_bridges": 43, "oxygens_on_one_Si": 11, "O_O_bonds": 0}, "structure_from_the_learned_potentials": {"cell_angstrom": [10.5, 10.5, 31.0], "elements": "O O O O O Si Si O Si Si Si Si O O O O O O Si O O O Si O Si Si O Si Si O O O O O O Si O O O O Si O O O O Si Si Si O O O Si Si Si O O O O O O O Si O O O Si O O Si Si O O Hf Hf O Hf Hf O Hf O O O O O Hf O O O O Hf O O Hf Hf Hf Hf Hf O Hf O O Hf Hf O O O O O O O O Hf O O Hf O Hf O O O O O Hf O O Hf O O O O O Hf O O O O Hf O Hf O O O Hf O O O Ta O O Ta O O Ta O O Al O Al O Ta O O O O O O O Ta Al O O O Ta Al O O Al Al O O", "tags": "111000101010110100111100010011000101110011101011010100111101110001110000212121122211121111122121111122212111222222222221211111122122211121121222111111111111111111111111111111111111", "positions_angstrom": [[7.437, 0.809, 10.099], [1.333, 7.683, 10.19], [1.642, 9.164, 13.999], [3.056, 2.138, 5.616], [9.836, 2.84, 7.909], [6.588, 8.017, 8.866], [0.663, 8.024, 14.628], [6.633, 6.939, 7.662], [2.771, 8.231, 9.686], [5.746, 5.693, 7.174], [6.743, 6.66, 11.811], [9.728, 3.36, 6.354], [9.3, 9.653, 10.84], [5.3, 6.105, 17.834], [7.892, 8.933, 8.711], [2.099, 5.294, 11.108], [4.562, 0.267, 6.783], [6.863, 2.815, 7.849], [9.567, 6.231, 12.709], [10.491, 0.831, 12.42], [6.326, 2.12, 12.464], [6.548, 7.306, 10.323], [1.737, 2.535, 6.45], [1.404, 1.349, 7.526], [3.181, 6.99, 7.029], [0.915, 6.104, 10.346], [0.522, 5.616, 8.858], [4.098, 9.515, 7.65], [9.334, 10.181, 12.391], [3.142, 0.12, 15.616], [2.936, 9.624, 8.802], [5.341, 8.984, 8.539], [10.031, 4.957, 6.48], [7.856, 0.16, 12.792], [1.696, 6.51, 6.628], [1.092, 1.513, 11.448], [3.562, 8.664, 11.042], [2.256, 4.751, 13.797], [3.284, 7.019, 8.664], [5.412, 4.876, 8.535], [3.68, 10.23, 11.492], [0.436, 1.811, 10.009], [9.166, 4.949, 13.609], [1.871, 3.975, 7.218], [1.547, 2.903, 12.096], [6.883, 3.196, 6.254], [3.126, 9.668, 14.323], [2.507, 4.2, 12.254], [3.531, 8.483, 6.527], [4.027, 3.806, 12.142], [0.426, 2.668, 5.494], [5.584, 7.718, 14.346], [5.512, 3.273, 8.649], [0.095, 1.511, 8.481], [10.085, 5.9, 11.224], [0.313, 6.871, 13.541], [6.542, 5.084, 11.917], [9.025, 0.26, 18.193], [6.562, 4.777, 6.125], [5.029, 0.344, 10.885], [9.663, 9.089, 13.566], [8.503, 10.199, 9.524], [9.449, 0.382, 8.384], [4.343, 6.039, 6.449], [8.344, 2.953, 5.646], [6.2, 1.443, 10.938], [5.665, 2.759, 10.147], [3.934, 1.587, 17.301], [0.892, 5.282, 7.32], [4.426, 1.811, 6.407], [4.299, 2.592, 7.83], [5.72, 2.302, 5.559], [7.428, 1.85, 25.076], [0.413, 2.94, 21.34], [2.175, 0.707, 25.495], [0.411, 8.169, 21.47], [3.927, 1.857, 25.076], [7.454, 6.871, 19.683], [5.543, 0.086, 20.098], [2.172, 5.96, 25.503], [0.424, 3.11, 23.497], [9.175, 8.4, 25.445], [0.468, 9.409, 19.947], [2.025, 2.902, 16.914], [3.872, 2.881, 21.288], [5.679, 0.706, 25.499], [2.176, 9.482, 21.843], [3.487, 3.861, 19.386], [0.529, 1.421, 19.952], [7.392, 3.121, 21.397], [8.942, 1.826, 21.199], [0.422, 5.636, 23.689], [3.922, 7.11, 25.073], [9.334, 0.155, 20.13], [9.175, 9.768, 23.967], [5.85, 5.696, 19.815], [7.45, 8.161, 21.359], [3.834, 1.286, 19.994], [9.131, 5.597, 19.93], [9.176, 4.291, 21.839], [9.172, 5.958, 25.506], [0.424, 1.853, 25.076], [5.676, 9.771, 23.97], [8.348, 0.096, 15.431], [5.674, 5.962, 25.503], [5.634, 9.454, 21.866], [9.279, 6.969, 21.412], [5.56, 4.273, 21.653], [7.427, 0.385, 23.678], [5.674, 3.149, 25.45], [9.175, 3.145, 25.459], [2.174, 9.774, 23.967], [2.171, 8.401, 25.439], [0.424, 8.362, 23.486], [7.425, 7.107, 25.075], [0.424, 0.388, 23.681], [9.174, 4.517, 23.984], [7.434, 3.108, 23.497], [5.671, 8.403, 25.445], [7.727, 5.028, 16.104], [3.925, 8.362, 23.487], [10.107, 6.672, 18.615], [2.187, 5.454, 19.857], [5.789, 6.992, 21.514], [0.593, 0.668, 16.2], [3.768, 7.08, 16.827], [1.929, 6.927, 21.255], [7.429, 8.357, 23.489], [3.924, 5.635, 23.69], [1.757, 7.384, 15.811], [3.928, 0.388, 23.683], [5.674, 4.523, 23.981], [2.176, 3.148, 25.451], [6.928, 8.348, 14.923], [2.254, 4.247, 21.743], [0.23, 5.284, 16.21], [0.423, 7.109, 25.073], [2.174, 6.498, 18.079], [3.932, 7.961, 21.4], [9.173, 0.702, 25.497], [9.218, 9.498, 21.89], [7.426, 5.634, 23.689], [2.172, 4.521, 23.98], [3.926, 3.11, 23.494], [5.652, 7.401, 12.783], [9.946, 8.079, 15.811], [2.158, 0.25, 20.17], [5.175, 6.463, 15.318], [0.389, 4.373, 19.884], [9.109, 3.936, 15.222], [8.12, 2.548, 14.55], [3.888, 9.307, 19.954], [1.683, 4.274, 15.538], [2.11, 0.127, 18.337], [3.822, 10.396, 13.086], [2.186, 1.061, 16.851], [5.663, 3.919, 14.501], [3.751, 3.343, 17.642], [2.16, 1.738, 21.658], [5.046, 0.177, 16.707], [6.128, 0.427, 18.182], [5.92, 1.761, 21.181], [7.454, 9.715, 20.09], [4.134, 8.435, 14.656], [0.384, 3.129, 14.835], [7.481, 4.304, 19.756], [5.877, 0.701, 15.133], [9.389, 1.1, 16.626], [7.117, 1.212, 13.962], [4.543, 8.875, 17.153], [5.538, 3.523, 17.458], [8.199, 7.074, 12.457], [5.873, 4.772, 16.14], [5.643, 3.826, 12.713], [9.219, 2.93, 16.956], [3.496, 4.78, 16.392], [0.552, 6.827, 17.142], [8.555, 8.922, 14.943], [3.97, 6.378, 20.1], [2.335, 0.534, 11.132]]}, "structure_after_r2SCAN": {"cell_angstrom": [10.5, 10.5, 31.0], "elements": "O O O O O Si Si O Si Si Si Si O O O O O O Si O O O Si O Si Si O Si Si O O O O O O Si O O O O Si O O O O Si Si Si O O O Si Si Si O O O O O O O Si O O O Si O O Si Si O O Hf Hf O Hf Hf O Hf O O O O O Hf O O O O Hf O O Hf Hf Hf Hf Hf O Hf O O Hf Hf O O O O O O O O Hf O O Hf O Hf O O O O O Hf O O Hf O O O O O Hf O O O O Hf O Hf O O O Hf O O O Ta O O Ta O O Ta O O Al O Al O Ta O O O O O O O Ta Al O O O Ta Al O O Al Al O O", "tags": "111000101010110100111100010011000101110011101011010100111101110001110000212121122211121111122121111122212111222222222221211111122122211121121222111111111111111111111111111111111111", "positions_angstrom": [[7.527, 0.814, 10.13], [1.352, 7.639, 10.248], [1.76, 8.965, 13.829], [3.056, 2.138, 5.616], [9.836, 2.84, 7.909], [6.588, 8.017, 8.866], [0.642, 7.951, 14.403], [6.633, 6.939, 7.662], [2.766, 8.228, 9.691], [5.746, 5.693, 7.174], [6.694, 6.662, 11.751], [9.728, 3.36, 6.354], [9.383, 9.613, 10.802], [5.254, 6.32, 17.738], [7.892, 8.933, 8.711], [2.169, 5.253, 11.05], [4.562, 0.267, 6.783], [6.863, 2.815, 7.849], [9.438, 6.101, 12.604], [10.756, 0.685, 12.379], [6.468, 2.138, 12.473], [6.468, 7.301, 10.289], [1.737, 2.535, 6.45], [1.404, 1.349, 7.526], [3.181, 6.99, 7.029], [0.939, 6.048, 10.346], [0.522, 5.616, 8.858], [4.098, 9.515, 7.65], [9.5, 10.156, 12.334], [2.924, 0.21, 15.476], [2.936, 9.624, 8.802], [5.341, 8.984, 8.539], [10.031, 4.957, 6.48], [8.077, 0.223, 12.788], [1.696, 6.51, 6.628], [1.189, 1.549, 11.366], [3.537, 8.742, 11.038], [2.385, 4.845, 13.709], [3.284, 7.019, 8.664], [5.412, 4.876, 8.535], [3.701, 10.335, 11.372], [0.368, 1.851, 10.019], [8.846, 4.924, 13.545], [1.871, 3.975, 7.218], [1.557, 2.918, 12.108], [6.883, 3.196, 6.254], [3.096, 9.772, 14.18], [2.57, 4.179, 12.215], [3.531, 8.483, 6.527], [4.065, 3.693, 12.122], [0.426, 2.668, 5.494], [5.624, 7.813, 14.276], [5.512, 3.273, 8.649], [0.095, 1.511, 8.481], [10.107, 5.714, 11.199], [0.175, 6.705, 13.486], [6.494, 5.093, 11.854], [8.835, 0.575, 18.008], [6.562, 4.777, 6.125], [5.162, 0.31, 10.925], [9.787, 9.019, 13.514], [8.538, 10.18, 9.522], [9.449, 0.382, 8.384], [4.343, 6.039, 6.449], [8.344, 2.953, 5.646], [6.29, 1.458, 10.946], [5.704, 2.742, 10.145], [3.794, 1.859, 16.946], [0.892, 5.282, 7.32], [4.426, 1.811, 6.407], [4.299, 2.592, 7.83], [5.72, 2.302, 5.559], [7.251, 2.252, 24.904], [0.231, 3.33, 21.164], [1.998, 1.108, 25.323], [0.245, 8.579, 21.294], [3.75, 2.258, 24.904], [7.27, 7.264, 19.568], [5.357, 0.487, 19.911], [1.995, 6.362, 25.331], [0.248, 3.512, 23.325], [8.998, 8.801, 25.273], [0.303, 9.806, 19.758], [1.905, 3.254, 16.753], [3.723, 3.254, 21.118], [5.503, 1.108, 25.327], [1.991, 9.896, 21.672], [3.366, 4.244, 19.25], [0.35, 1.827, 19.786], [7.236, 3.501, 21.232], [8.768, 2.226, 21.004], [0.246, 6.037, 23.517], [3.746, 7.512, 24.901], [9.17, 0.549, 19.92], [8.999, 10.169, 23.795], [5.68, 6.069, 19.74], [7.272, 8.57, 21.192], [3.664, 1.715, 19.764], [8.95, 5.996, 19.788], [9.0, 4.687, 21.681], [8.996, 6.36, 25.334], [0.247, 2.254, 24.904], [5.499, 10.173, 23.798], [8.267, 0.08, 15.333], [5.498, 6.364, 25.331], [5.439, 9.866, 21.691], [9.122, 7.378, 21.254], [5.394, 4.682, 21.509], [7.25, 0.786, 23.506], [5.497, 3.55, 25.278], [8.999, 3.546, 25.287], [1.997, 10.175, 23.795], [1.995, 8.803, 25.267], [0.247, 8.763, 23.314], [7.249, 7.509, 24.903], [0.247, 0.79, 23.509], [8.998, 4.919, 23.812], [7.257, 3.509, 23.325], [5.494, 8.804, 25.273], [7.639, 5.268, 16.111], [3.749, 8.764, 23.315], [9.902, 7.049, 18.469], [2.052, 5.814, 19.754], [5.589, 7.407, 21.382], [0.425, 1.0, 15.949], [3.696, 7.216, 16.802], [1.775, 7.329, 21.102], [7.253, 8.758, 23.317], [3.747, 6.036, 23.518], [1.746, 7.063, 15.503], [3.751, 0.79, 23.511], [5.498, 4.924, 23.809], [2.0, 3.549, 25.279], [7.057, 8.243, 14.825], [2.101, 4.644, 21.592], [-0.054, 5.471, 16.206], [0.246, 7.511, 24.901], [1.959, 6.772, 17.934], [3.743, 8.383, 21.223], [8.997, 1.103, 25.325], [9.061, 9.907, 21.712], [7.25, 6.036, 23.517], [1.995, 4.922, 23.808], [3.75, 3.512, 23.322], [5.643, 7.437, 12.729], [10.08, 8.185, 15.735], [1.986, 0.661, 19.97], [5.049, 6.614, 15.229], [0.23, 4.786, 19.752], [9.08, 4.194, 15.312], [8.225, 2.486, 14.827], [3.69, 9.739, 19.788], [1.633, 4.728, 15.43], [1.93, 0.564, 18.143], [3.622, 10.626, 12.956], [2.023, 1.395, 16.588], [5.716, 4.012, 14.456], [3.632, 3.57, 17.517], [2.004, 2.135, 21.465], [4.842, 0.323, 16.502], [5.88, 0.674, 17.986], [5.731, 2.174, 20.995], [7.271, 10.135, 19.952], [4.343, 8.794, 14.562], [0.347, 3.553, 14.731], [7.314, 4.688, 19.61], [5.827, 0.762, 14.996], [9.212, 1.37, 16.401], [7.255, 1.19, 13.995], [4.341, 9.045, 17.104], [5.438, 3.714, 17.404], [8.194, 7.088, 12.271], [5.792, 4.932, 16.063], [5.681, 3.806, 12.68], [9.237, 3.17, 16.99], [3.478, 5.018, 16.345], [0.367, 7.029, 17.01], [8.62, 8.952, 14.888], [3.804, 6.849, 19.853], [2.483, 0.74, 10.835]]}, "run_times": ["melt and quench of 2 cells with the learned potential PET-MAD, 64 runs (180 atoms): 3,320 to 6,117 s each on 4 vCPUs (AMD EPYC, Intel Xeon).", "r²SCAN relaxation, 128 runs (180 atoms): 128 to 906 s each on 16 vCPUs (AMD EPYC, Intel Xeon).", "HSE06 single point, 4 runs (180 atoms): 454 to 671 s each on 16 vCPUs (AMD EPYC)."]}